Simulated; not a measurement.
{"material": "amorphous As₁₃Si₉S₅₅.₄Te₂₂.₆", "family": "chalcogenide glasses", "design": {"Ge": 0, "As": 13, "Sb": 0, "Si": 9, "Ga": 0, "chalcogens": {"S": 71, "Te": 29}}, "nominal_atomic_percent": {"As": 13, "Si": 9, "S": 55.38, "Te": 22.62}, "method": "A learned potential (a NEP fitted to r²SCAN-D3) cooled 16 melts of about 400 atoms from 1400 K at 0.5 K/ps in LAMMPS. The melts were cooled under 0.1 GPa, which was then released. The densities and neighbours are the potential's, at 300 K, over the 16 that stayed amorphous. The mean coordination counts an atom's neighbours, which lie within 1.18 times the sum of the covalent radii. The neighbours are counted in the same way. The rest are means over small cells, which the potential quenched faster. r²SCAN-D3 in the DFT code relaxed the atoms without spin, in a cell whose volume the potential had set, and HSE06 was run on the result. A gap lies between a cell's highest filled and lowest empty levels at Γ. The gap without tail states leaves about four orbitals per hundred atoms out of each band. The formation energy is from the elements' crystals, with no correction. The quench is many orders of magnitude faster than any real melt's, and the glass has no hydrogen or pores, so a deposited film may be denser or lighter. This composition may crystallise or unmix when it is really melted. In tests r²SCAN-D3 lowered the potential's resting cells by 20 to 75 meV/atom, so the potential's structures are approximate.", "check_against_measurements": {"summary": "This method's density was compared with 44 bulk chalcogenide glasses. It was 5% low on average and 12% low at worst, and a change between any two was off by 4.4% (root mean square). Between like glasses of one series it did no better than keeping the volume of an atom constant. The error follows the composition, for a reason that is unchecked. Ge–As–Se glasses with at most 25% Ge and at least 60% Se were 6 to 10% too light and GeS₂ 12%, while selenides with 33 to 40% Ge were within 2%, glasses with Ga within about 3%, and tellurides 0 to 5% too light. The number density is the same quantity over the known mean mass, so it has the same errors. No deposited film was compared, and nor was any gap, formation energy or coordination number.", "properties": {"density": {"bar": "met", "least_change_taken_as_resolved": "13%"}, "number density": {"bar": "met", "least_change_taken_as_resolved": "13%"}}}, "density_g_per_cm3": {"mean": 3.271, "standard_error": 0.009}, "atoms_per_nm3": {"mean": 33.456, "standard_error": 0.1}, "mean_coordination": {"mean": 2.362, "standard_error": 0.005}, "formation_energy_ev_per_atom": {"mean": -0.152, "standard_error": 0.002}, "r2scan_gap_ev": {"mean": 0.942, "standard_error": 0.151}, "r2scan_gap_without_tail_states_ev": {"mean": 1.615, "standard_error": 0.073}, "hse06_gap_ev": {"mean": 1.332, "standard_error": 0.21}, "hse06_gap_without_tail_states_ev": {"mean": 2.117, "standard_error": 0.101}, "each_glass_density_g_per_cm3": [3.322, 3.269, 3.325, 3.252, 3.29, 3.203, 3.253, 3.264, 3.281, 3.313, 3.268, 3.283, 3.184, 3.277, 3.288, 3.266], "neighbours": {"As": {"As": {"number": 0.002, "distance_angstrom": 2.407}, "S": {"number": 2.942, "distance_angstrom": 2.292}, "Te": {"number": 0.06, "distance_angstrom": 2.694}}, "Si": {"Si": {"number": 0.059, "distance_angstrom": 2.593}, "S": {"number": 3.998, "distance_angstrom": 2.135}, "Te": {"number": 0.002, "distance_angstrom": 2.582}}, "S": {"As": {"number": 0.691, "distance_angstrom": 2.292}, "Si": {"number": 0.65, "distance_angstrom": 2.135}, "S": {"number": 0.264, "distance_angstrom": 2.041}, "Te": {"number": 0.384, "distance_angstrom": 2.476}}, "Te": {"As": {"number": 0.035, "distance_angstrom": 2.694}, "Si": {"number": 0.001, "distance_angstrom": 2.582}, "S": {"number": 0.939, "distance_angstrom": 2.476}, "Te": {"number": 1.258, "distance_angstrom": 2.859}}}, "small_cells": {"asked": 6, "relaxed": 6, "with_hse06": 6, "whose_relaxation_ended_early": 1, "with_crystalline_order": 0}, "run_times": ["a learned potential's quench at 0.5 K/ps in LAMMPS, 4 melts to a run, 4 runs (399 to 401 atoms): 5,088 to 7,345 s each on 4 vCPUs (AMD EPYC).", "a learned potential's quench of 6 small cells in LAMMPS (79 atoms): 208 s on 4 vCPUs (AMD EPYC).", "r²SCAN-D3 relaxation, 6 runs (76 to 79 atoms): 162 to 400 s each on 16 vCPUs (AMD EPYC, Intel Xeon).", "r²SCAN-D3 single point, 6 runs (76 to 79 atoms): 11 to 25 s each on 16 vCPUs (Intel Xeon).", "HSE06 single point, 6 runs (76 to 79 atoms): 26 to 75 s each on 16 vCPUs (Intel Xeon)."]}